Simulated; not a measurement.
{"formula": "IrGe2", "space_group": "Fm-3m", "property": "relaxed structure and formation energy", "method": {"name": "r²SCAN", "program": "dft", "known_error": "On alloys and other crystals with few anions or none in our tests, it missed measured formation enthalpies by 0.05 eV per atom and volumes by 1.5% on average. Its competing phases and elements may have used any of our builds. Put on one zero, their energies agreed within 0.13 meV per atom in nine of ten, but about one magnetic run in fifty ended in another state."}, "notes": ["A learned potential took the relaxation's first steps, and DFT finished it. No distortion of lower symmetry was looked for, except any that an order of spins or orbitals brings, so the crystal may be unstable against one.", "The values with spin–orbit coupling rest on a further run, with no atom moved. All the others leave it out.", "The hull is built from a list of measured and predicted phases of these elements, in the same method. Most of those were relaxed by a learned potential and then loosely by DFT, which in a few left the potential's cell as it was.", "In our tests the cohesive energies of 22 transition metals missed by 0.4 eV per atom on average, and a compound carries its elements' errors in proportion.", "The states at the Fermi level are averaged over about 0.1 eV.", "The formation energy is relative to fcc Ir and diamond Ge."], "structure": {"cell": {"a": 5.916}, "sites": [["Ir", "4a", 0, 0, 0], ["Ge", "8c", 0.25, 0.25, 0.25]], "relaxed_in": "r²SCAN", "before_relaxation": {"source": "a calculated one, made by putting other elements into a structure from the Materials Project or the Crystallography Open Database and relaxing it with the learned potential PET-OMat", "space_group": "Fm-3m", "cell": {"a": 5.986}, "sites": [["Ir", "4a", 0, 0, 0], ["Ge", "8c", 0.25, 0.25, 0.25]]}}, "values": {"formation_energy_eV_per_atom": -0.215, "energy_above_hull_meV_per_atom": 52, "cohesive_energy_eV_per_atom": 5.18, "band_gap_eV": 0.0, "states_at_fermi_level_per_eV_per_atom": 0.38, "unenhanced_sommerfeld_coefficient_mJ_per_K2_per_mol_of_atoms": 0.89, "density_g_per_cm3": 10.82, "volume_Å3_per_atom": 17.26, "magnetic_order": "none", "formation_energy_with_spin_orbit_eV_per_atom": -0.207, "band_gap_with_spin_orbit_eV": 0.0, "states_at_fermi_level_with_spin_orbit_per_eV_per_atom": 0.4, "dimensions_of_bonding": 3, "is_polar": false, "nearest_neighbours_Å": {"Ir–Ge": 2.56}, "neighbours": {"Ir": "8 Ge at 2.56 Å [cube]", "Ge": "4 Ir at 2.56 Å and 6 Ge at 2.96 Å"}, "lowest_mixture_of_other_formulas": [{"formula": "Ir4Ge5", "space_group": "P-4c2", "share_of_atoms": 0.75, "formation_energy_eV_per_atom": -0.355, "structure_is_from": "the Materials Project"}, {"formula": "Ge", "share_of_atoms": 0.25}], "energy_above_that_mixture_meV_per_atom": 52}, "notes_on_the_results": {"notes": ["Another structure of this formula, one built by analogy in space group Cmce, lies 10 meV per atom below the crystal. That structure has a formation energy of −0.224 eV per atom and 16.4 Å³ per atom, and is listed with 12 atoms in its primitive cell. On its own mesh of k-points, that structure's gap is zero in r²SCAN.", "The relaxed crystal is itself among the listed phases, one built by analogy with a form of IrSn₂.", "No lower state came from starting with parallel spins."]}, "run_times": {"relaxation_and_ground_state": ["r²SCAN single point, 4 runs (3 atoms): from 3 s (9×9×9 k-mesh, light settings) to 8 s (9×9×9 k-mesh, spin-polarised, light settings) on 4 vCPUs (Intel Xeon), summing to 19 s.", "r²SCAN relaxation (3 atoms, 9×9×9 k-mesh, 5 steps): 8 s on 4 vCPUs (Intel Xeon Platinum 8259CL).", "r²SCAN relaxation (3 atoms, 16×16×16 k-mesh, 6 steps): 7 s on 16 vCPUs (Intel Xeon).", "r²SCAN single point with band energies (3 atoms, 1,024 k-points, bands at 145 k-points): 4 s on 4 vCPUs (Intel Xeon 6975P-C).", "r²SCAN single point with density of states (3 atoms, 14×14×14 k-mesh): 4 s on 4 vCPUs (AMD EPYC 9R45).", "r²SCAN+SOC single point with density of states (3 atoms, 14×14×14 k-mesh): 16 s on 4 vCPUs (Intel Xeon 6975P-C).", "Together these used 5.3 vCPU-minutes."]}}